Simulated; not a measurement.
{"formula": "Ni10GeB3", "space_group": "Fm-3m", "property": "Bader charges", "method": {"name": "r²SCAN, with Bader's analysis of the density", "program": "our DFT code", "known_error": "In our tests on over 100 crystals, our DFT code's and VASP's mean charges of an element differed by 0.01 e in the median, and by about 0.3 e at most, in perchlorates, where our DFT code's match a calculation with all the electrons."}, "notes": ["Sites are numbered by element in the order of the structure's list, and are given only where an element's atoms differ by 0.05 e or more.", "A Bader charge is not an oxidation state: in a salt it's usually smaller, and in an alloy it also counts how the atoms share the space.", "Our own script averages the atoms' charges, and gives any maximum of the density on a bond between two like atoms of a non-metal or metalloid to those atoms.", "Electrons between the atoms, as in an electride, count as an atom's unless the density has a maximum there."], "structure": {"cell": {"a": 10.331}, "sites": [["Ni", "32f", 0.3807, 0.3807, 0.3807], ["Ni", "48h", 0, 0.1665, 0.1665], ["Ge", "8c", 0.25, 0.25, 0.25], ["B", "24e", 0.2731, 0, 0]], "relaxed_in": "r²SCAN", "starting_structure": "a calculated one from the Alexandria database"}, "values": {"mean_charges_e": {"Ni": 0.06, "Ge": 0.32, "B": -0.31}, "charges_of_unlike_sites_e": {"Ni1": 0.01, "Ni2": 0.09}, "mean_basin_volumes_Å3": {"Ni": 10.3, "Ge": 13.2, "B": 7.2}}, "ground_state": {"method": "r²SCAN", "program": "our DFT code", "energy_above_hull_meV_per_atom": 21, "magnetic_order": "none"}, "run_times": {"this_property": ["Our DFT code, r²SCAN single point with Bader charges (28 atoms, 7×7×7 k-mesh): 2.5 min on 4 vCPUs (Intel Xeon)."]}}